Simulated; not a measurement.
{"formula": "Rb3Tb2HoTe6", "space_group": "C2/m", "property": "band gap", "method": {"name": "HSE06, without phonons or spin–orbit coupling", "program": "our DFT code", "known_error": "In our tests on six semiconductors with 4f electrons in the core, HSE06's gap was narrower than the measured one, mostly an edge of absorption, by 0.35 eV on average and by up to 0.6."}, "notes": ["Spin–orbit coupling, which is left out, may narrow this gap.", "In our tests on 257 tellurides, it took 0.2 eV off the gap in the median, and up to 0.6.", "HSE06's band edges were sought on its k-mesh, at points where the ground state's bands lie at or near their edges, and where its own levels pointed to a narrower gap. So a place that symmetry doesn't fix is usually taken from those bands, and is only rough.", "Real 4f levels can lie within the gap, and absorb light below it.", "The gap with spin–orbit coupling isn't calculated, since our PAW files with 4f electrons in the core are only scalar-relativistic.", "Coordinates of k are in the reciprocal axes of the conventional cell.", "The remaining notes are on the crystal's structure and ground state.", "Tb and Ho are calculated as trivalent, with their 4f electrons held in the core, so those moments and levels are left out. Their PAW files are pslibrary's, regenerated with an added f projector that was set by agreement with VASP."], "values": {"band_gap_eV": 1.94, "gap_type": "indirect", "valence_top_at": "Γ", "conduction_bottom_at": "zone-boundary point k = (0.5, 0.5, −0.5)", "least_direct_gap_eV": 2.6, "least_direct_gap_at": "near k = (0, 0.88, 0)", "band_gap_with_spin_orbit_eV": null}, "structure": {"cell": {"a": 7.762, "b": 13.445, "c": 8.822, "beta": 107.05}, "sites": [["Rb", "2a", 0, 0, 0], ["Rb", "4g", 0, 0.3326, 0], ["Tb", "4h", 0, 0.1666, 0.5], ["Ho", "2d", 0, 0.5, 0.5], ["Te", "4i", 0.2362, 0, 0.7021], ["Te", "8j", 0.2329, 0.3344, 0.7018]], "relaxed_in": "r²SCAN+rVV10", "starting_structure": "a calculated one from the Alexandria database"}, "ground_state": {"method": "r²SCAN+rVV10", "program": "our DFT code", "energy_above_hull_meV_per_atom": 0, "band_gap_eV": 1.57, "magnetic_order_without_4f_moments": "none"}, "run_times": {"this_property": ["Our DFT code, HSE06 single point with band energies (12 atoms, 3×3×3 k-mesh, bands at 9 k-points): 7.1 min on 16 vCPUs (Intel Xeon)."]}}